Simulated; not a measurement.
{"formula": "Tl2CuHgI6", "space_group": "C2/m", "property": "relaxed structure and formation energy", "method": {"name": "r²SCAN+rVV10", "program": "our DFT code"}, "notes": ["A learned potential took the relaxation's first steps, and DFT finished it. No distortion of lower symmetry was looked for, except any that an order of spins or orbitals brings, so the crystal may be unstable against one.", "The values with spin–orbit coupling rest on a further run, with no atom moved and the spins started along c. All the others leave it out. In our tests on six compounds, our DFT code and VASP differed by 0.01 eV per atom on average in the coupling's effect on the formation energy.", "The hull is built from a list of measured and predicted phases of these elements, in the same method. Most of those were relaxed by a learned potential and then loosely by DFT, which in a few left the potential's cell as it was.", "In our tests the cohesive energies of 22 transition metals missed by 0.4 eV per atom on average, and a compound carries its elements' errors in proportion.", "Without spin–orbit coupling, which lowers free atoms of Tl, Pb, Bi and Po, the cohesive energy is too high.", "A label such as I1 counts that element's sites, in the structure's order.", "The formation energy is relative to hcp Tl, fcc Cu, solid Hg and solid I₂.", "Our list of phases has no other structure of this formula, so none was compared.", "r²SCAN binds monovalent Cu in halides too weakly against divalent Cu and the metal, by 0.3 to 0.5 eV for each Cu atom in our tests against measurement. So it makes the real CuCl, CuBr and CuI unstable, and halides with less Cu too stable.", "Its gap is called direct or indirect in the zone of the magnetic cell, which is twice as large as the crystal's primitive cell and folds its bands.", "Without a U, the gap in r²SCAN+rVV10 of a compound with moments on an open d shell can be several times too narrow.", "r²SCAN+rVV10 can choose the wrong magnetic order, or give one to a crystal that really has none."], "caution": "Some of these results are doubtful; see the notes after them.", "values": {"formation_energy_eV_per_atom": -0.397, "energy_above_hull_meV_per_atom": 57, "cohesive_energy_eV_per_atom": 2.23, "band_gap_eV": 0.4, "gap_is_direct": false, "least_direct_gap_eV": 0.55, "density_g_per_cm3": 6.32, "volume_Å3_per_atom": 37.72, "magnetic_order": "antiferromagnetic", "kind_of_order_is_decided_in_this_method": true, "net_moment_μB_per_formula_unit": 0.0, "formation_energy_with_spin_orbit_eV_per_atom": -0.356, "band_gap_with_spin_orbit_eV": 0.37, "dimensions_of_bonding": 3, "is_polar": false, "nearest_neighbours_Å": {"Cu–I": 2.63, "Hg–I": 2.66, "Tl–I": 3.46}, "neighbours": {"Tl": "9 I at 3.46 to 4.09 Å", "Cu": "6 I (4 at 2.63 and 2 at 3.34 Å) [CuI₆ octahedron, uneven bonds, angles 82 to 98°]", "Hg": "6 I (2 at 2.66 and 4 at 3.39 Å, the nearest two 180° apart)", "I1": "1 Hg at 2.66 Å, 1 Cu at 3.34 Å and 3 Tl (1 at 3.64 and 2 at 4.09 Å)", "I2": "1 Cu at 2.63 Å, 1 Hg at 3.39 Å and 3 Tl (1 at 3.46, 1 at 3.65 and 1 at 3.77 Å)"}, "lowest_mixture_of_other_formulas": [{"formula": "Tl4HgI6", "space_group": "P4/mnc", "share_of_atoms": 0.458, "formation_energy_eV_per_atom": -0.641, "structure_is_from": "the Materials Project"}, {"formula": "Cu3I4", "space_group": "P-43m", "share_of_atoms": 0.233, "formation_energy_eV_per_atom": -0.217, "structure_is_from": "OQMD"}, {"formula": "HgI2", "space_group": "Cmc2_1", "share_of_atoms": 0.175, "formation_energy_eV_per_atom": -0.332, "structure_is_from": "the Materials Project"}, {"formula": "TlI3", "space_group": "Pnma", "share_of_atoms": 0.133, "formation_energy_eV_per_atom": -0.383, "structure_is_from": "the Materials Project"}], "energy_above_that_mixture_meV_per_atom": 57}, "structure": {"cell": {"a": 12.594, "b": 7.729, "c": 8.847, "beta": 118.84}, "sites": [["Tl", "4i", 0.2928, 0, 0.8021], ["Cu", "2a", 0, 0, 0], ["Hg", "2d", 0, 0.5, 0.5], ["I", "4i", 0.2607, 0, 0.3701], ["I", "8j", 0.0564, 0.2385, 0.8384]], "relaxed_in": "r²SCAN+rVV10", "before_relaxation": {"source": "a calculated one from the Alexandria database", "space_group": "C2/m", "cell": {"a": 12.795, "b": 7.762, "c": 9.569, "beta": 116.47}, "sites": [["Tl", "4i", 0.3059, 0, 0.8212], ["Cu", "2a", 0, 0, 0], ["Hg", "2d", 0, 0.5, 0.5], ["I", "4i", 0.2694, 0, 0.3928], ["I", "8j", 0.0564, 0.2395, 0.8482]]}}, "notes_on_the_results": {"notes": ["Through its 9 I, Tl shares faces with 1 Tl, 2 Cu and 1 Hg, edges with 4 Tl, 1 Cu and 3 Hg, and corners with 6 Tl and 1 Cu. Through its 6 I, Cu shares faces with 4 Tl, edges with 2 Tl, and corners with 2 Tl and 6 Hg. Through its 6 I, Hg shares faces with 2 Tl, edges with 6 Tl, and corners with 6 Cu.", "Spin–orbit coupling changes the gap by at most a third, and on average narrows the direct gaps by under a third of the least one, so the bands are taken not to be inverted by it. Its band edges weren't searched for again with spin–orbit coupling, so its gap with that may be too wide."], "on_the_method": {"known_error": "On compounds with a large volume per atom in our tests, it missed measured formation enthalpies by 0.06 eV per atom and volumes by 1.7% on average. Its competing phases and elements may have used any of our builds. Put on one zero, their energies agreed within 0.13 meV per atom in nine of ten, but about one magnetic run in fifty ended in another state."}}, "run_times": {"relaxation_and_ground_state": ["The learned potential PET-MAD, first guess at the structure, which DFT may not use (10 atoms): 11 s on 4 vCPUs (AMD EPYC).", "Our DFT code, r²SCAN+rVV10 single point, 2 runs (10 atoms): 14 s (60 k-points, light settings) and 20 s (24 k-points, spin-polarised) on 4 vCPUs (Intel Xeon).", "Our DFT code, r²SCAN+rVV10 single point, 17 runs (spin-polarised): from 7 s (10 atoms, 48 k-points, light settings) to 37 s (20 atoms, 30 k-points, light settings) on 16 vCPUs, summing to 5.7 min.", "Our DFT code, r²SCAN+rVV10 relaxation, 5 runs (spin-polarised): from 41 s (10 atoms, 240 k-points, 2 steps) to 2.7 min (20 atoms, 144 k-points, 2 steps) on 16 vCPUs (Intel Xeon), summing to 7.3 min.", "Our DFT code, r²SCAN+rVV10 single point with band energies, 3 runs (20 atoms, spin-polarised): from 36 s (18 k-points, bands at 14 k-points) to 3.9 min (144 k-points, bands at 53 k-points) on 16 vCPUs (Intel Xeon), summing to 7.7 min.", "Our DFT code, r²SCAN+rVV10+SOC single point with band energies (20 atoms, 18 k-points, bands at 14 k-points): 1.9 min on 16 vCPUs (Intel Xeon).", "Together these used 6.0 vCPU-hours."]}}